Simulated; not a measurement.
{"formula": "SrAgO2", "space_group": "P4/mmm", "property": "relaxed structure and formation energy", "method": {"name": "r²SCAN", "program": "dft", "known_error": "On oxides and halides in our tests, it missed measured formation enthalpies by 0.07 eV per atom and volumes by 1% on average. Its competing phases and elements may have used any of our builds. Put on one zero, their energies agreed within 0.13 meV per atom in nine of ten, but about one magnetic run in fifty ended in another state."}, "notes": ["A learned potential took the relaxation's first steps, and DFT finished it. No distortion of lower symmetry was looked for, except any that an order of spins or orbitals brings, so the crystal may be unstable against one.", "The hull is built from a list of measured and predicted phases of these elements, in the same method. Most of those were relaxed by a learned potential and then loosely by DFT, which in a few left the potential's cell as it was.", "In our tests the cohesive energies of 22 transition metals missed by 0.4 eV per atom on average, and a compound carries its elements' errors in proportion.", "The states at the Fermi level are averaged over about 0.1 eV.", "The formation energy is relative to fcc Ag, fcc Sr (ferromagnetic in r²SCAN, unlike the real metal; the moments lower that metal by about 8 meV per Sr atom) and O₂ molecules."], "caution": "Some of these results are doubtful; see the notes after them.", "values": {"formation_energy_eV_per_atom": -1.664, "energy_above_hull_meV_per_atom": 0, "cohesive_energy_eV_per_atom": 4.25, "band_gap_eV": 0.0, "states_at_fermi_level_per_eV_per_atom": 0.15, "unenhanced_sommerfeld_coefficient_mJ_per_K2_per_mol_of_atoms": 0.35, "density_g_per_cm3": 6.37, "volume_Å3_per_atom": 14.82, "magnetic_order": "none", "dimensions_of_bonding": 3, "is_polar": false, "nearest_neighbours_Å": {"Ag–O": 2.1, "Sr–O": 2.69}, "neighbours": {"Ag": "4 O at 2.10 Å [AgO₄ square]", "Sr": "8 O at 2.69 Å [SrO₈ cube]", "O": "2 Ag at 2.10 Å (180° apart) and 4 Sr at 2.69 Å"}, "shortest_distances_of_other_pairs_Å": {"Ag–Ag": 3.36, "Sr–Sr": 3.36, "Ag–Sr": 3.41}, "lowest_mixture_of_other_formulas": [{"formula": "Sr2AgO3", "space_group": "Immm", "share_of_atoms": 0.6, "formation_energy_eV_per_atom": -2.111, "structure_is_by_analogy": true}, {"formula": "SrAg3O4", "space_group": "Pm-3n", "share_of_atoms": 0.4, "formation_energy_eV_per_atom": -0.976, "structure_is_from": "OQMD"}], "energy_above_that_mixture_meV_per_atom": -7}, "structure": {"cell": {"a": 4.198, "c": 3.363}, "sites": [["Ag", "1a", 0, 0, 0], ["Sr", "1d", 0.5, 0.5, 0.5], ["O", "2f", 0, 0.5, 0]], "relaxed_in": "r²SCAN", "before_relaxation": {"source": "a calculated one from the Alexandria database", "space_group": "P4/mmm", "cell": {"a": 4.255, "c": 3.419}, "sites": [["Ag", "1a", 0, 0, 0], ["Sr", "1d", 0.5, 0.5, 0.5], ["O", "2f", 0, 0.5, 0]]}}, "notes_on_the_results": {"notes": ["Through its 4 O, Ag shares edges with 8 Sr, and corners with 4 Ag (Ag–O–Ag 180°). Through its 8 O, Sr shares faces with 2 Sr, edges with 8 Ag and 4 Sr, and corners with 8 Sr.", "Learned potentials relaxed some other structures of this formula and put them higher, and DFT didn't calculate them, so one may still be lower. The nearest is in space group C2/m, and is estimated to lie about 15 meV per atom higher.", "The relaxed crystal is itself among the listed phases, one built by analogy with a form of BaAgO₂.", "No lower state came from starting with parallel or opposed spins.", "By the formula's charges, there are holes on its Ag or its anions, which r²SCAN may spread too far. So the real crystal may have moments or a gap, as most other salts with such holes do in our calculations."]}, "run_times": {"relaxation_and_ground_state": ["The learned potential PET-MAD, first guess at the structure, which DFT may not use (4 atoms): 13 s on 4 vCPUs (AMD EPYC).", "r²SCAN single point, 11 runs: from 4 s (4 atoms, 300 k-points, light settings) to 10 s (8 atoms, 192 k-points, spin-polarised, light settings) on 4 vCPUs (AMD EPYC), summing to 72 s.", "r²SCAN relaxation (4 atoms, 686 k-points, 6 steps): 9 s on 4 vCPUs (AMD EPYC).", "r²SCAN relaxation (4 atoms, 3,388 k-points, 5 steps): 10 s on 16 vCPUs (AMD EPYC).", "r²SCAN single point with band energies (4 atoms, 768 k-points, bands at 326 k-points): 10 s on 4 vCPUs (AMD EPYC).", "Together these used 9.6 vCPU-minutes."]}}